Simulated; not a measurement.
{"formula": "BiTeO4", "space_group": "C2", "property": "Seebeck coefficient against doping and temperature", "of": {"carriers": "holes"}, "method": {"name": "Boltzmann equation at a constant relaxation time, on HSE06's bands with spin–orbit coupling, as our own script fitted them to its levels and r²SCAN's", "program": "The DFT code and BoltzTraP2 26.3.1", "known_error": "In our only tests with gaps over 1 eV in r²SCAN, on three oxides and TiCoSb, whose gaps reach 2.2 eV, it fell short of all 14 measured coefficients, typically by a third. Our checks add no k-points between the lines that a note describes, so a value can occasionally be off by several times what they show, above all where many bands cross near an edge, as in a supercell."}, "notes": ["Each mass is that of one parabolic band with as many holes and the same conductivity or Seebeck coefficient.", "The values without an axis are for grains of all orientations side by side. In so low a symmetry the axes are the conductivity's principal ones, which are found anew at each doping and temperature.", "While one sign of carrier conducts, the coefficient depends on how the relaxation time changes with energy, and not on its length. The second set of values has scattering in proportion to the density of states, which in doped crystals missed measurements by more, nearly always falling short, and sometimes had the wrong sign.", "The highest power factor is sought among the dopings of 10¹⁷ to 10²¹ per cm³ that give the coefficient the carriers' own sign, and leave the Fermi level within 0.5 eV of the gap.", "Doping only moves the Fermi level in the static crystal's bands, which is crude at 10²¹ per cm³. Phonon drag and polarons are left out, and whether the crystal can be so doped or so heated isn't calculated.", "The remaining notes are on the crystal's structure and ground state.", "With spin–orbit coupling a gap in r²SCAN is usually too narrow, so it needn't be nearer the real one than the gap without."], "structure": {"cell": {"a": 12.788, "b": 5.608, "c": 10.306, "beta": 114.56}, "sites": [["Bi", "2a", 0, 0, 0], ["Bi", "2b", 0, 0.0673, 0.5], ["Bi", "4c", 0.2251, 0.5085, 0.0986], ["Te", "4c", -0.0006, 0.552, 0.2493], ["Te", "4c", 0.2328, 0.6301, 0.6354], ["O", "4c", 0.0685, 0.767, 0.4058], ["O", "4c", 0.0784, 0.331, 0.9065], ["O", "4c", 0.1003, 0.6675, 0.1662], ["O", "4c", 0.0989, 0.3019, 0.3584], ["O", "4c", 0.1033, 0.7924, 0.874], ["O", "4c", 0.111, 0.4527, 0.6699], ["O", "4c", 0.1833, 0.9416, 0.6541], ["O", "4c", 0.1849, 0.148, 0.1585]], "relaxed_in": "r²SCAN", "starting_structure": "a calculated one from the Alexandria database"}, "values": {"net_doping_per_cm3": [1e+18, 1e+19, 1e+20, 1e+21], "seebeck_coefficient_microvolt_per_K": {"300 K": [638, 440, 245, 76], "600 K": [716, 517, 320, 131], "900 K": [761, 562, 365, 172]}, "seebeck_coefficient_with_scattering_by_density_of_states_microvolt_per_K": {"300 K": [587, 388, 193, 23], "600 K": [665, 467, 269, 83], "900 K": [717, 518, 321, 131]}, "seebeck_coefficient_by_axis_microvolt_per_K": {"best conducting": {"300 K": [638, 440, 244, 71], "600 K": [709, 511, 313, 122], "900 K": [752, 554, 356, 162]}, "second": {"300 K": [646, 448, 254, 93], "600 K": [732, 533, 336, 149], "900 K": [776, 578, 380, 187]}, "third": {"300 K": [631, 433, 238, 67], "600 K": [721, 523, 326, 146], "900 K": [773, 575, 378, 188]}}, "conductivity_over_relaxation_time_1e18_per_ohm_m_s": {"300 K": [0.021, 0.21, 2.1, 15], "600 K": [0.014, 0.14, 1.3, 10], "900 K": [0.0096, 0.096, 0.94, 8.0]}, "conductivity_over_relaxation_time_by_axis_1e18_per_ohm_m_s": {"best conducting": {"300 K": [0.043, 0.43, 4.1, 29], "600 K": [0.027, 0.27, 2.6, 20], "900 K": [0.018, 0.18, 1.8, 15]}, "second": {"300 K": [0.013, 0.13, 1.3, 10], "600 K": [0.0094, 0.094, 0.92, 7.7], "900 K": [0.0071, 0.071, 0.7, 6.2]}, "third": {"300 K": [0.0079, 0.079, 0.76, 4.9], "600 K": [0.005, 0.05, 0.48, 3.8], "900 K": [0.0037, 0.036, 0.36, 3.1]}}, "fermi_level_below_the_valence_band_top_eV": {"300 K": [-0.13, -0.07, -0.01, 0.09], "600 K": [-0.33, -0.21, -0.09, 0.05], "900 K": [-0.55, -0.37, -0.19, 0.01]}, "conductivity_mass_in_electron_masses": {"300 K": [1.3, 1.3, 1.4, 1.9], "600 K": [2.1, 2.1, 2.1, 2.7], "900 K": [2.9, 2.9, 3.0, 3.5]}, "seebeck_mass_in_electron_masses": {"300 K": [3.1, 3.1, 3.0, 2.6], "600 K": [2.8, 2.8, 2.8, 2.5], "900 K": [2.6, 2.6, 2.6, 2.5]}, "highest_power_factor_over_relaxation_time_1e10_W_per_m_K2_s": {"300 K": 14, "600 K": 21, "900 K": 24}, "doping_at_that_power_factor_per_cm3": {"300 K": 3e+20, "600 K": 5e+20, "900 K": 8e+20}, "seebeck_coefficient_at_that_power_factor_microvolt_per_K": {"300 K": 169, "600 K": 186, "900 K": 190}, "gap_of_these_bands_eV": 3.54}, "ground_state": {"method": "r²SCAN", "program": "dft", "energy_above_hull_meV_per_atom": 0, "magnetic_order": "none"}, "notes_on_the_results": {"notes": ["The bands are r²SCAN's, corrected by a fit to HSE06's own levels at 36 k-points. Near the edges the fit misses a point that is left out of it by about 5 meV, on average.", "The bands have a gap of 3.54 eV, against a gap of 2.82 eV in r²SCAN with spin–orbit coupling.", "Within 0.3 eV of their top, the valence bands have maxima at the zone-boundary point k = (0.5, 0.5, −0.5) (2 valleys), at a point near k = (1, 0.31, 0) (2 valleys, in one spin–orbit branch, 0.17 eV lower), at a point near k = (1, 0.31, 0) (2 valleys, in one spin–orbit branch, 0.19 eV lower) and at the zone-boundary point k = (1, 0, −0.5) (one valley, 0.22 eV lower). Here k is in the reciprocal axes of the conventional cell. Valleys with a barrier of under 15 meV between them count as one. Where the coupling parts the spins, a valley that is named for a point may lie beside it. Where two bands cross, the interpolation can make the crossing look like a valley.", "The sums count the calculated bands' states within 1.2 eV of the band edges, with BoltzTraP2's limit on the Fermi function's argument (fd._FD_XMAX) set to 60. For the second set, our script finds the mean squared velocity at each energy in bins of 0.005 meV, on up to eight randomly shifted k-meshes.", "BoltzTraP2 interpolated the bands from 938 k-points that symmetry leaves distinct, and misses further points near the edges by about 1 meV. The crystal's lattice planes lie up to 9.4 Å apart, so each k-point near a band edge was put on a line of 12 across the zone, at right angles to those planes. As a check, the sums were repeated with lines of half as many, and with a Fourier series that is smoother from one line to the next, each time with other random shifts. That changes the given tables of Seebeck coefficients and conductivities by 1% or less, with a coefficient's size taken as at least 86 μV/K and at most 500.", "The remaining notes are on the crystal's structure and ground state.", "Without spin–orbit coupling, a wide gap in r²SCAN of an oxide of Bi is typically within about 10% of the measured edge of absorption."]}, "run_times": {"this_property": ["r²SCAN+SOC single point with band energies, 10 runs (24 atoms, 30 k-points): from 27 s (bands at 6 k-points) to 1.9 min (bands at 64 k-points) on 16 vCPUs (AMD EPYC), summing to 11 min.", "Gaussian-process model of a hybrid's correction to the bands, 3 runs: 2 to 5 s each on 4 vCPUs (Intel Xeon), summing to 11 s.", "HSE06+SOC single point with band energies, 4 runs (24 atoms, 12 k-points, light settings): from 1.8 min (bands at 6 k-points) to 2.4 min (bands at 9 k-points) on 32 vCPUs (AMD EPYC), summing to 8.5 min.", "r²SCAN+SOC single point with band energies, 8 runs (24 atoms, 30 k-points): from 1.8 min (bands at 69 k-points) to 6.8 min (bands at 68 k-points) on 16 vCPUs (Intel Xeon), summing to 26 min.", "BoltzTraP2, band interpolation and Boltzmann transport, 3 runs (24 atoms, 30 bands): from 24 s (938 irreducible k-points) to 33 s (704 irreducible k-points) on 4 vCPUs (AMD EPYC), summing to 84 s.", "BoltzTraP2, band interpolation and search for valleys (24 atoms, 30 bands, 396 irreducible k-points): 4 s on 4 vCPUs (AMD EPYC).", "Together these used 15 vCPU-hours."]}}